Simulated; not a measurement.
{"formula": "K4IrO5", "space_group": "I4", "property": "band gap", "method": {"name": "HSE06, without phonons or spin–orbit coupling", "program": "our DFT code", "known_error": "In our one test on a magnet of a 4d or 5d metal HSE06's gap was about 2 eV wider than the measured one, and in 44 magnetic insulators of 3d metals it missed by 0.7 eV on average."}, "notes": ["Whether the gap is direct is judged in the zone of the magnetic cell, which is twice as large as the crystal's primitive cell and folds its bands.", "Spin–orbit coupling, which is left out, may change this gap.", "The remaining notes are on the crystal's structure and ground state.", "The magnetic orders were compared without spin–orbit coupling, which is strong on Ir, and can change which is lowest.", "r²SCAN can choose the wrong magnetic order, or give one to a crystal that really has none."], "values": {"band_gap_eV": 2.39, "gap_type": "indirect, but nearly direct", "least_direct_gap_eV": 2.41, "band_gap_with_spin_orbit_eV": null}, "structure": {"cell": {"a": 8.039, "c": 5.383}, "sites": [["K", "8c", 0.098, 0.2991, 0], ["Ir", "2a", 0, 0, 0.456], ["O", "2a", 0, 0, 0.1128], ["O", "8c", 0.0735, 0.225, 0.506]], "relaxed_in": "r²SCAN", "starting_structure": "a calculated one from the Alexandria database"}, "ground_state": {"method": "r²SCAN", "program": "our DFT code", "energy_above_hull_meV_per_atom": 22, "band_gap_eV": 1.15, "band_gap_with_spin_orbit_eV": 0.84, "magnetic_order": "antiferromagnetic"}, "repeats": [{"of": "relaxation and ground state", "report": ["Where the record gives no value, any figure that this repeat has for it isn't a value either.", "VASP relaxed K₄IrO₅ again in r²SCAN, from our DFT code's structure but with its own starting spins, with VASP's own PAW files and energies of the elements. Our DFT code's values are in brackets.", "It has space group I4, with a = 8.034 Å (8.039 Å), c = 5.380 Å (5.383 Å), and no atom shifted by more than 0.003 Å within the cell.", "Formation energy: −1.354 eV per atom (−1.344).", "Volume: 17.36 Å³ per atom (17.39).", "Gap in HSE06: 2.40 eV (2.39).", "Gap in r²SCAN: 1.15 eV (1.15).", "Net moment: 0.00 μB per formula unit (0.00).", "Largest site moment: 1.04 μB (1.02).", "Magnetism: antiferromagnetic, with no net moment. Spins are parallel out to 5.38 Å, and opposed in all of the Ir–Ir pairs at 6.29 Å and in none at 8.03 Å. The spins form alternating (100) layers, 4.0 Å apart. The moments within atomic spheres, whose radii are about 0.4 of each atom's shortest bond and so grow with it, are Ir ±1.04, O1 ±0.20, O2 ±0.26 μB.", "This is the lowest state found from five collinear starts. On the structure relaxed from parallel spins, rougher runs with fewer k-points give the states these energies in meV per Ir, by the share of Ir–Ir pairs that are opposed: this order (none at 5.38 Å and all at 6.29 Å), −9.1; none at 5.38 Å and half at 6.29 Å, −5.7; all at 5.38 Å and half at 6.29 Å, −3.2; parallel, 0. With the full k-points, and relaxed only where that promised a gain, this state lies 9.2 meV per Ir below parallel spins. Relaxing this order promised next to no gain, so its structure is the one to which the parallel start relaxed. The list leaves out the state without moments, which lies at +894.", "For the gap, VASP ran HSE06 on a coarse k-mesh. Its gap is corrected by the change in our DFT code's from that mesh to the ground state's, which is −0.01 eV."], "run_times": {"this_calculation": ["The learned potential PET-OMat, finite-difference Hessian to precondition DFT's relaxation (10 atoms): 10 s on 4 vCPUs (AMD EPYC).", "Our DFT code, HSE06 single point with band energies (20 atoms, 4 k-points, bands at 2 k-points, spin-polarised): 22 s on 16 vCPUs (Intel Xeon)."]}}], "notes_on_the_results": {"notes": ["HSE06 with spin–orbit coupling isn't set up here for magnets. The change that the coupling makes in r²SCAN would leave a gap of 2.08 eV, but what it does to this partly filled shell there needn't hold in HSE06."]}, "run_times": {"this_property": ["Our DFT code, HSE06 single point with band energies (20 atoms, 36 k-points, bands at 7 k-points, spin-polarised): 2.6 min on 16 vCPUs (Intel Xeon)."]}}